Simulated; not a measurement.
{"formula": "C8H20F6N4O6PRh2", "space_group": "P-1", "property": "refractive index and optical absorption", "method": {"name": "r²SCAN+rVV10 by independent particles, moved to HSE06's gap, without excitons, local fields, phonons or spin–orbit coupling", "program": "dft", "known_error": "We have no test on magnets, and in our tests on 54 other crystals with direct gaps over 1.2 eV, it missed the refractive index measured below the gap by 3% on average."}, "notes": ["The onsets rest on HSE06's gap, which is too narrow in such crystals, and leave out excitons, which lower a real edge and so take back much of that error, or reverse it. In our two tests, that gap lay 0.3 and 0.4 eV above the measured edge of absorption.", "Coordinates of k are in the reciprocal axes of the conventional cell.", "The remaining notes are on the crystal's structure and ground state.", "r²SCAN+rVV10 can choose the wrong magnetic order, or give one to a crystal that really has none."], "caution": "Some of these results are doubtful; see the notes after them.", "values": {"refractive_index_at_long_wavelengths": 1.72, "electronic_permittivity": 2.97, "refractive_index_at_589_nm": 1.8, "refractive_index_at_589_nm_by_polarisation": {"at 40° from a": 1.67, "at 32° from c": 1.71, "at 34° from b": 2.01}, "birefringence_at_long_wavelengths": 0.182, "birefringence_at_589_nm": 0.34, "abbe_number": null, "onset_of_direct_absorption_at_1_per_μm_eV": 1.87, "onset_above_band_gap_eV": 0.19, "onset_of_direct_absorption_at_10_per_μm_eV": 2.5, "direct_absorption_at_589_nm_per_μm": 0.015, "efficiency_of_an_ideal_solar_cell_0.5_μm_thick_by_direct_absorption_percent": 6.4}, "structure": {"cell": {"a": 6.549, "b": 7.623, "c": 9.476, "alpha": 91.48, "beta": 92.31, "gamma": 110.44}, "sites": [["N", "2i", 0.1103, 0.6566, 0.7092], ["N", "2i", 0.3119, 0.5843, 0.3856], ["H", "2i", 0.1077, 0.7497, 0.7868], ["H", "2i", 0.1958, 0.045, 0.4169], ["H", "2i", 0.2108, 0.165, 0.2872], ["H", "2i", 0.2463, 0.4722, 0.9502], ["H", "2i", 0.3792, 0.7172, 0.9328], ["H", "2i", 0.3729, 0.153, 0.7176], ["H", "2i", 0.4478, 0.5623, 0.3526], ["H", "2i", 0.4261, 0.9266, 0.2048], ["H", "2i", 0.4394, 0.97, 0.6329], ["H", "2i", 0.5009, 0.5552, 0.8732], ["Rh", "2i", 0.0749, 0.3824, 0.4672], ["C", "2i", 0.231, 0.5563, 0.7413], ["C", "2i", 0.3189, 0.7573, 0.3793], ["C", "2i", 0.3477, 0.5792, 0.883], ["C", "2i", 0.4957, 0.8984, 0.3049], ["P", "1a", 0, 0, 0], ["O", "2i", 0.1715, 0.8111, 0.4334], ["O", "2i", 0.2331, 0.1757, 0.3891], ["O", "2i", 0.2506, 0.4312, 0.6551], ["F", "2i", 0.015, 0.1214, 0.8622], ["F", "2i", 0.1428, 0.1894, 0.0936], ["F", "2i", 0.2218, 0.9662, 0.9616]], "relaxed_in": "r²SCAN+rVV10", "starting_structure": "a measured one from the Crystallography Open Database"}, "ground_state": {"method": "r²SCAN+rVV10", "program": "dft", "energy_above_hull_meV_per_atom": 139, "magnetic_order": "ferromagnetic", "kind_of_order_is_decided_in_this_method": false}, "notes_on_the_results": {"notes": ["Every transition is moved up by 1.16 eV, which makes the least direct gap 1.86 eV, as in HSE06. The band gap in HSE06 is 1.67 eV, and without a phonon or the flip of a spin nothing is absorbed between the two.", "The transition across r²SCAN+rVV10's least direct gap, at the zone-boundary point k = (0.5, 0, −0.5), is forbidden or nearly so: its Kane energy 2|p|²/m is under 0.01 eV. No transition at that point up to 3.0 eV higher has a mean Kane energy of 1 eV.", "Some polarisation reaches 1 per μm at 1.86 eV, but from 2.66 to 3.11 eV none does, and only at 3.99 eV do they all. The first polarisation lies nearly perpendicular to the bc plane and the last nearly perpendicular to the bc plane, 7° apart. In between, the strongest absorption falls back to 0.00 per μm, at 2.21 eV.", "Up to 9 eV, the mean ε₂, smoothed by 0.1 eV, has 6 peaks, of which the lowest in energy and the most prominent are 1.6 at 2.5 eV, 1.2 at 4.0 eV, 3.6 at 5.3 eV and 4.8 at 7.7 eV.", "Light of 589 nm lies above the direct gap, so the index there is the real part of a complex one, which we haven't tested and which can change fast with the wavelength. The mean index doesn't rise from 656 nm to 486, where it is 1.80 and 1.64, so it has no Abbe number.", "Sunlight (AM1.5G) offers 23.2 mA/cm² above the band gap of 1.67 eV, of which a film 500 nm thick on a mirror, with no reflection at its front, absorbs 5.2 by direct transitions. With only the radiative loss of a perfect absorber with that gap, a film's efficiency would be 6.4%. That is as uncertain as the absorption near the edge.", "The shift exceeds the gap that it corrects, so the strength of the absorption near the edge is uncertain. Where that absorption is strong, the index is uncertain too, even at long wavelengths. In a magnet one shift for all transitions is crude, and those within an ion's own shell, which colour many such crystals, are missing.", "A weaker band lies below the main absorption, and the onset at 1 per μm may be either's.", "The remaining notes are on the crystal's structure and ground state.", "The magnetic order is undecided, since the lowest states are too close to rank with confidence.", "Where a spin is spread over several atoms, as here, the gap in r²SCAN+rVV10 was typically about half of HSE06's in our tests."]}, "run_times": {"this_property": ["HSE06 single point with band energies (47 atoms, 18 k-points, bands at 8 k-points, spin-polarised): 50 s on 16 vCPUs (AMD EPYC).", "r²SCAN+rVV10 single point with independent-particle optics (47 atoms, 96 k-points, 215 bands, k·p interpolation between the k-points, spin-polarised): 2.2 min on 16 vCPUs (Intel Xeon).", "r²SCAN+rVV10 single point with independent-particle optics (47 atoms, 96 k-points, 1 k-point for the optics, 66 empty bands, spin-polarised): 3.7 min on 16 vCPUs (Intel Xeon).", "Together these used 1.8 vCPU-hours."]}}